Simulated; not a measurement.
{"formula": "Ag2AlTi2S6", "space_group": "C2/m", "property": "a calculation that gave no result", "of": {"calculation": "magnetocrystalline anisotropy", "settings": {"functional": "r2SCAN", "self-consistent": false}}, "method": {"name": "magnetocrystalline anisotropy, for the crystal as relaxed in r²SCAN", "program": "dft"}, "notes": ["The remaining notes are on the crystal's structure and ground state.", "r²SCAN can choose the wrong magnetic order, or give one to a crystal that really has none."], "caution": "The crystal's structure or ground state is in some doubt; see the notes after the results.", "structure": {"cell": {"a": 6.095, "b": 10.654, "c": 8.071, "beta": 124.49}, "sites": [["Ag", "4g", 0, 0.1433, 0], ["Al", "2c", 0, 0, 0.5], ["Ti", "4h", 0, 0.3502, 0.5], ["S", "4i", 0.4942, 0, 0.719], ["S", "8j", 0.009, 0.1645, 0.3049]], "relaxed_in": "r²SCAN", "starting_structure": "a calculated one from the Alexandria database"}, "ground_state": {"method": "r²SCAN", "program": "dft", "energy_above_hull_meV_per_atom": 76, "magnetic_order": "antiferromagnetic"}, "notes_on_the_results": {"notes": ["The anisotropy is not settled, since second variation couldn't be solved, and self-consistent runs alone aren't made for an order of so low a symmetry. The finest k-mesh has 45 points, with a smearing of 0.05 eV.", "The remaining notes are on the crystal's structure and ground state.", "The crystal's relaxation moved far from the starting structure.", "Without a U, the gap in r²SCAN of a compound with moments on an open d shell can be several times too narrow."]}, "run_times": {"this_calculation": ["r²SCAN single point with force-theorem magnetic anisotropy, stopped by an error (22 atoms, 45 k-points, spin-polarised): 79 s on 16 vCPUs (Intel Xeon).", "r²SCAN single point (22 atoms, 45 k-points, spin-polarised): 44 s on 16 vCPUs (Intel Xeon).", "pymatgen, Ewald sums of magnetic dipoles: 1 s on 4 vCPUs (AMD EPYC).", "Together these used 33 vCPU-minutes."]}}